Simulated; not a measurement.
{"formula": "PrBO3", "space_group": "Pnma", "property": "electronic permittivity and Born charges", "method": {"name": "HSE06 perturbation theory, with the ions held, on the structure from r²SCAN", "program": "our DFT code", "known_error": "In our tests of HSE06 on 19 crystals without moments, the electronic permittivity was typically 2% from the measured one, and at worst 35% too low, but no tested crystal had 4f in the core."}, "notes": ["The indices and the reflectance, at normal incidence, hold well below the gap and above the vibrations, and the polarisability is by Clausius and Mossotti's relation. A single permittivity is a mean over directions, and the single index and the reflectance follow from the mean electronic permittivity. The principal indices are listed lowest first, and the birefringence is their spread.", "Tensors have x along a and y in the plane of a and b, and a Born tensor is that of the atom at its site's listed position, with a row for each direction of the field. An element's sites are numbered in the structure's order.", "The structure's stability wasn't tested in HSE06.", "The remaining notes are on the crystal's structure and ground state.", "Pr is calculated as trivalent, with its 4f electrons held in the core, so their moment and levels are left out. Its PAW file is pslibrary's, regenerated with an added f projector that was set by agreement with VASP.", "Pr's filled 4f level can really lie above the anions' bands, and narrow the gap greatly.", "The gap in r²SCAN is usually too narrow, unless a real 4f level lies inside it."], "caution": "The crystal's structure or ground state is in some doubt; see the notes after the results.", "structure": {"cell": {"a": 5.799, "b": 5.074, "c": 8.178}, "sites": [["Pr", "4c", 0.2428, 0.25, 0.0846], ["B", "4c", 0.0837, 0.25, 0.7384], ["O", "4c", 0.0992, 0.25, 0.5717], ["O", "8d", 0.0878, 0.0167, 0.8234]], "relaxed_in": "r²SCAN", "starting_structure": "a calculated one from the Materials Project"}, "values": {"electronic_permittivity": 3.39, "refractive_index": 1.84, "principal_refractive_indices": [1.781, 1.868, 1.876], "birefringence": 0.095, "reflectance_below_the_gap": 0.088, "electronic_polarisability_Å3_per_formula_unit": 6.37, "electronic_permittivity_tensor": [[3.17, 0, 0], [0, 3.52, 0], [0, 0, 3.49]], "born_charges_e": [{"site": "Pr", "mean": 4.05, "tensor": [[3.97, 0, 0.14], [0, 4.09, 0], [-0.11, 0, 4.08]]}, {"site": "B", "mean": 1.98, "tensor": [[0.72, 0, 0.02], [0, 2.61, 0], [-0.04, 0, 2.61]]}, {"site": "O1", "mean": -1.97, "tensor": [[-1.59, 0, -0.3], [0, -1.89, 0], [-0.36, 0, -2.42]]}, {"site": "O2", "mean": -2.03, "tensor": [[-1.55, -0.21, 0.12], [-0.31, -2.4, 0.15], [0.2, 0.19, -2.13]]}]}, "ground_state": {"method": "r²SCAN", "program": "our DFT code", "energy_above_hull_meV_per_atom": 0, "magnetic_order_without_4f_moments": "none"}, "notes_on_the_results": {"notes": ["The remaining notes are on the crystal's structure and ground state.", "Only estimates put some other structures of this formula higher, so one may still be lower. They rest on stored DFT results in VASP's r²SCAN, shifted by a fit to the scale of our DFT code's r²SCAN. Only the shift depends on structures that a learned potential relaxed."]}, "run_times": {"this_property": ["Our DFT code, HSE06 single point (20 atoms, 12 k-points): 25 s on 16 vCPUs (AMD EPYC).", "Our DFT code, HSE06 DFPT permittivity and Born charges with their ground state (20 atoms, 12 k-points): 3.1 min on 16 vCPUs (AMD EPYC).", "Together these used 57 vCPU-minutes."]}}